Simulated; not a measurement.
{"formula": "TbBO3", "space_group": "Ama2", "property": "band gap", "method": {"name": "HSE06, without phonons or spin–orbit coupling", "program": "our DFT code"}, "notes": ["HSE06's band edges were sought on its k-mesh, at points where the ground state's bands lie at or near their edges, and where its own levels pointed to a narrower gap. So a place that symmetry doesn't fix is usually taken from those bands, and is only rough.", "Real 4f levels can lie within the gap, and absorb light below it.", "Coordinates of k are in the reciprocal axes of the conventional cell.", "The remaining notes are on the crystal's structure and ground state.", "Tb is calculated as trivalent, with its 4f electrons held in the core, so their moment and levels are left out. Its PAW file is pslibrary's, regenerated with an added f projector that was set by agreement with VASP."], "caution": "The crystal's structure or ground state is in some doubt; see the notes after the results.", "structure": {"cell": {"a": 8.525, "b": 6.473, "c": 4.331}, "sites": [["Tb", "4a", 0, 0, 0], ["B", "4b", 0.25, 0.1372, 0.4359], ["O", "4b", 0.25, 0.0736, 0.1354], ["O", "8c", 0.1045, 0.1699, 0.5688]], "relaxed_in": "r²SCAN", "starting_structure": "a calculated one from the Materials Project"}, "values": {"band_gap_eV": 6.24, "gap_type": "indirect", "valence_top_at": "zone-boundary point k = (0, 1, 0)", "conduction_bottom_at": "Γ", "least_direct_gap_eV": 6.9, "least_direct_gap_at": "near k = (0, 0.06, 0.54)"}, "ground_state": {"method": "r²SCAN", "program": "our DFT code", "energy_above_hull_meV_per_atom": 90, "band_gap_eV": 5.09, "magnetic_order_without_4f_moments": "none"}, "notes_on_the_results": {"notes": ["The remaining notes are on the crystal's structure and ground state.", "The crystal lies 90 meV per atom above another structure of this formula, one built by analogy with a form of GdBO₃, in space group C2/c.", "Tb's filled 4f level can really lie above the anions' bands, and narrow the gap greatly. Tb₂O₃'s measured optical gap is 3.8 eV (quoted by Gillen et al., arXiv:1208.0503), while in our test HSE06 gave 5.1 with Tb's 4f shell frozen."], "on_the_method": {"known_error": "In our tests on 19 crystals other than halides to which it gave over 6 eV, HSE06 missed the measured gap, mostly an edge of absorption, by 0.65 eV on average, and was usually too narrow."}}, "run_times": {"this_property": ["Our DFT code, HSE06 single point with band energies (10 atoms, 63 k-points, bands at 7 k-points): 33 s on 16 vCPUs (AMD EPYC)."]}}